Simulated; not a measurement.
{"formula": "Gd2NiO4", "space_group": "I4/mmm", "property": "phonon spectrum", "method": {"name": "harmonic phonons by finite displacements in r²SCAN+U", "program": "Our DFT code for the forces and phonopy 4.13 for the interpolation, with our own scripts for the force constants and sums", "known_error": "In our tests of r²SCAN, 11 of 136 crystals with a measured structure had an imaginary mode, and in 7 crystals whose lowest mode was at 20i to 73i cm⁻¹, VASP's lay within 9 cm⁻¹ of it."}, "notes": ["The force constants are from frozen waves at 8 distinct wavevectors, on a superlattice that is at least 10 Å across.", "Its magnetic state has less symmetry than its space group, as has any distortion that comes with it, which can split modes, and where it makes two kinds of one named point, the softer is listed.", "The LO–TO splitting is from Born charges and ε∞ found by perturbation theory in our DFT code with PBEsol+U, on the crystal as relaxed in PBEsol+U, with a U of 6.2 eV on Ni, so the longitudinal modes and the highest frequency are less sure than the rest.", "The optical frequencies at Γ are without the shift of the longitudinal modes.", "The zone's boundary is listed only where a wave doubles the cell.", "The dispersion's lines are in the reciprocal axes of the conventional cell, and run from Γ up to the wave that doubles the primitive cell. A point with * is interpolated, which is least sure for the lowest branches, and can make a real mode imaginary. At ζ = 0 the longitudinal modes have their shift for that direction. The moments make some equivalent directions unlike. Each line is only one of those, and its indices don't say which.", "A negative frequency is an imaginary one.", "Wavevectors q are in the reciprocal axes of the conventional cell.", "The remaining notes are on the crystal's structure and ground state.", "In our tests on oxides, the gap in r²SCAN with a U missed measured ones by 0.5 eV on average, and was about as often too wide as too narrow.", "r²SCAN+U can choose the wrong magnetic order, or give one to a crystal that really has none."], "caution": "Some of these results are doubtful; see the notes after them.", "structure": {"cell": {"a": 3.799, "c": 11.915}, "sites": [["Gd", "4e", 0, 0, 0.3645], ["Ni", "2a", 0, 0, 0], ["O", "4c", 0, 0.5, 0], ["O", "4e", 0, 0, 0.1804]], "relaxed_in": "r²SCAN+U (U = 2.4 eV on Ni)", "starting_structure": "a calculated one from the Alexandria database"}, "values": {"has_imaginary_modes": true, "most_imaginary_frequency_cm-1": -183, "most_imaginary_at": "q = (1/2, 1/2, 0)", "highest_frequency_cm-1": 802, "optical_frequencies_at_gamma_cm-1": [-56, -52, 23, 27, 169, 206, 206, 232, 242, 242, 259, 273, 342, 344, 518, 545, 762, 764], "highest_longitudinal_frequency_at_gamma_cm-1": 789, "frequencies_at_zone_boundary_cm-1": {"q = (1/2, 1/2, 0)": [-183, -90, -67, -57, 65, 111, 119, 164, 178, 185, 190, 301, 310, 349, 388, 393, 424, 490, 531, 644, 800], "q = (1/2, 0, 1/2)": [-98, 52, 60, 88, 115, 139, 158, 181, 183, 199, 257, 262, 292, 313, 346, 376, 407, 511, 533, 746, 759], "q = (0, 0, 1)": [-43, -39, 11, 17, 99, 99, 142, 142, 156, 160, 170, 256, 269, 269, 340, 342, 460, 501, 643, 762, 765]}, "dispersion_cm-1": {"(ζ, 0, 0)": {"ζ = 0": [-54, 0, 0, 0, 23, 27, 169, 184, 206, 218, 232, 242, 242, 259, 273, 343, 445, 518, 545, 763, 788], "ζ = 1/4*": [33, 40, 42, 65, 81, 112, 136, 174, 202, 224, 238, 251, 264, 293, 323, 332, 424, 522, 532, 761, 770], "ζ = 1/2*": [-102, 54, 59, 89, 132, 145, 148, 155, 195, 203, 260, 268, 286, 313, 344, 377, 406, 509, 534, 746, 759], "ζ = 7/12*": [-111, 57, 58, 86, 137, 144, 144, 162, 181, 192, 267, 271, 288, 314, 329, 391, 400, 503, 542, 750, 759], "ζ = 3/4*": [-91, 47, 52, 74, 101, 129, 143, 155, 160, 180, 246, 270, 271, 297, 328, 367, 424, 499, 578, 762, 766], "ζ = 1": [-43, -39, 11, 17, 99, 99, 142, 142, 156, 160, 170, 256, 269, 269, 340, 342, 460, 501, 643, 762, 765]}, "(ζ, ζ, 0)": {"ζ = 0": [-56, 0, 0, 0, 23, 27, 169, 185, 206, 218, 232, 242, 242, 259, 273, 344, 445, 518, 545, 764, 786], "ζ = 1/8*": [-58, 16, 44, 53, 68, 69, 156, 190, 216, 223, 223, 240, 251, 289, 289, 330, 441, 520, 538, 748, 792], "ζ = 1/4*": [-73, -31, 73, 86, 88, 94, 128, 175, 196, 200, 220, 285, 302, 313, 321, 324, 431, 520, 526, 708, 800], "ζ = 3/8*": [-140, -88, -51, 77, 104, 112, 120, 165, 167, 188, 190, 303, 306, 342, 365, 371, 425, 499, 530, 665, 801], "ζ = 1/2": [-183, -90, -67, -57, 65, 111, 119, 164, 178, 185, 190, 301, 310, 349, 388, 393, 424, 490, 531, 644, 800]}, "(0, 0, ζ)": {"ζ = 0": [-56, -52, 0, 0, 0, 23, 27, 172, 206, 206, 232, 242, 242, 259, 342, 344, 449, 518, 633, 762, 764], "ζ = 1/4*": [-54, -49, -10, 3, 38, 38, 45, 170, 196, 196, 227, 249, 249, 258, 342, 343, 451, 515, 635, 762, 764], "ζ = 1/2*": [-49, -44, -7, 11, 61, 61, 88, 164, 176, 176, 214, 257, 259, 259, 341, 343, 455, 509, 638, 762, 764], "ζ = 3/4*": [-45, -40, 8, 15, 86, 86, 128, 155, 155, 159, 193, 256, 266, 266, 341, 342, 459, 504, 642, 762, 765], "ζ = 1": [-43, -39, 11, 17, 99, 99, 142, 142, 156, 160, 170, 256, 269, 269, 340, 342, 460, 501, 643, 762, 765]}}, "density_of_states": {"bin_width_cm-1": 50, "percent_of_modes": [5, 11, 11, 13, 6, 10, 8, 6, 5, 1, 7, 1, 0, 1, 2, 5, 1], "percent_imaginary": 6.7}, "mean_frequency_cm-1": null, "zero_point_energy_meV_per_atom": null, "vibrational_entropy_J_per_K_mol_atoms": null, "isochoric_heat_capacity_J_per_K_mol_atoms": null}, "ground_state": {"method": "r²SCAN+U", "program": "our DFT code", "energy_above_hull_meV_per_atom": 144, "magnetic_order": "antiferromagnetic"}, "notes_on_the_results": {"notes": ["There are imaginary modes at 8 of the 8 wavevectors that were calculated. The lowest calculated mode is 183i cm⁻¹ at q = (1/2, 1/2, 0). It has 90% of its kinetic energy on O. O moves furthest. So the crystal would distort at 0 K, unless zero-point motion prevents it. Heat can make such a structure stable, which harmonic phonons can't show.", "The sums over the modes don't count as values, since they need every mode to be real. With every imaginary mode, which is 6.7% of all, taken as a real one of the same size, the sums over the zone give a mean frequency of 283 cm⁻¹, a zero-point energy of 52.6 meV per atom, and at 298 K an entropy of 27.4 and a heat capacity of 20.6 J/(K·mol of atoms). The lowest gap in the spectrum runs from 460 to 490 cm⁻¹.", "The forces are those of its calculated antiferromagnetic order at 0 K.", "The remaining notes are on the crystal's structure and ground state.", "Another structure of this formula, one built by analogy in space group Cmce, lies 51 meV per atom below the crystal."]}, "run_times": {"this_property": ["Our DFT code, r²SCAN+U single point, 24 runs (spin-polarised): from 17 s (14 atoms, 128 k-points) to 45 s (28 atoms, 64 k-points) on 16 vCPUs (AMD EPYC), summing to 13 min.", "Our DFT code, r²SCAN+U single point, 27 runs (28 atoms, 64 k-points, spin-polarised): 36 to 90 s each on 16 vCPUs (AMD EPYC), summing to 25 min.", "Our DFT code, PBEsol+U single point, 2 runs (14 atoms, spin-polarised): 12 s (75 k-points) and 27 s (300 k-points) on 4 vCPUs (AMD EPYC).", "Our DFT code, PBEsol+U relaxation (14 atoms, 75 k-points, spin-polarised, 6 steps): 21 s on 4 vCPUs (AMD EPYC).", "Our DFT code, PBEsol+U single point with band energies, 2 runs (14 atoms, 300 k-points, spin-polarised): 12 s (bands at 38 k-points) and 20 s (bands at 83 k-points) on 16 vCPUs (AMD EPYC).", "Our DFT code, PBEsol+U DFPT permittivity and Born charges with their ground state (14 atoms, 96 k-points, 384-point k-mesh for the field's response in a reduced basis, spin-polarised): 3.0 min on 16 vCPUs (AMD EPYC).", "phonopy, phonon spectrum and thermal properties from given force constants (7 atoms): 3 s on 4 vCPUs (AMD EPYC).", "phonopy, phonon density of states from given force constants (7 atoms): 2 s on 4 vCPUs (AMD EPYC).", "phonopy, phonon dispersion from given force constants (7 atoms): 2 s on 4 vCPUs (AMD EPYC).", "Together these used 11 vCPU-hours."]}}